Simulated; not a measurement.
{"formula": "La6NiSn2", "space_group": "P-62m", "property": "relaxed structure and formation energy", "method": {"name": "r²SCAN", "program": "dft", "known_error": "On magnetic metals in our tests, it missed measured formation enthalpies by 0.08 eV per atom and volumes by 2% on average. Its competing phases and elements may have used any of our builds. Put on one zero, their energies agreed within 0.13 meV per atom in nine of ten, but about one magnetic run in fifty ended in another state."}, "notes": ["A learned potential took the relaxation's first steps, and DFT finished it. No distortion of lower symmetry was looked for, except any that an order of spins or orbitals brings, so the crystal may be unstable against one.", "The values with spin–orbit coupling rest on a further run, with no atom moved and the spins started along c. All the others leave it out.", "The hull is built from a list of measured and predicted phases of these elements, in the same method. Most of those were relaxed by a learned potential and then loosely by DFT, which in a few left the potential's cell as it was.", "In our tests the cohesive energies of 22 transition metals missed by 0.4 eV per atom on average, and a compound carries its elements' errors in proportion.", "The states at the Fermi level are averaged over about 0.1 eV.", "A label such as La1 counts that element's sites, in the structure's order.", "The formation energy is relative to double hcp La, ferromagnetic fcc Ni and grey Sn.", "Our list of phases has no other structure of this formula, so none was compared.", "r²SCAN puts grey tin, the reference for Sn, about 0.1 eV per atom too far below white tin, the metal (against the real difference in Mehl et al., arXiv:2010.07168). So a metal's formation energy can be about 0.1 eV too high for each Sn atom, as our fit to measured intermetallics also finds, with a wide scatter. That changes its energy above the hull only where elemental Sn is a competing phase."], "caution": "Some of these results are doubtful; see the notes after them.", "structure": {"cell": {"a": 8.527, "c": 4.475}, "sites": [["La", "3f", 0.4243, 0, 0], ["La", "3g", 0.7757, 0, 0.5], ["Ni", "1a", 0, 0, 0], ["Sn", "2d", "1/3", "2/3", 0.5]], "relaxed_in": "r²SCAN", "before_relaxation": {"source": "a calculated one from the Alexandria database", "space_group": "P-62m", "cell": {"a": 8.533, "c": 4.436}, "sites": [["La", "3f", 0.4233, 0, 0], ["La", "3g", 0.7728, 0, 0.5], ["Ni", "1a", 0, 0, 0], ["Sn", "2d", "1/3", "2/3", 0.5]]}}, "values": {"formation_energy_eV_per_atom": -0.546, "energy_above_hull_meV_per_atom": 27, "cohesive_energy_eV_per_atom": 4.41, "band_gap_eV": 0.0, "states_at_fermi_level_per_eV_per_atom": 0.82, "unenhanced_sommerfeld_coefficient_mJ_per_K2_per_mol_of_atoms": 1.94, "density_g_per_cm3": 6.66, "volume_Å3_per_atom": 31.31, "magnetic_order": "ferromagnetic", "kind_of_order_is_decided_in_this_method": false, "net_moment_μB_per_formula_unit": 1.97, "formation_energy_with_spin_orbit_eV_per_atom": -0.549, "band_gap_with_spin_orbit_eV": 0.0, "states_at_fermi_level_with_spin_orbit_per_eV_per_atom": 0.83, "dimensions_of_bonding": 3, "is_polar": false, "nearest_neighbours_Å": {"La–Ni": 2.94, "La–Sn": 3.39}, "neighbours": {"La1": "4 Sn at 3.39 Å, 1 Ni at 3.62 Å and 6 La (2 at 3.74 and 4 at 3.85 Å)", "La2": "2 Ni at 2.94 Å (99° apart), 8 La (2 at 3.31, 2 at 3.74 and 4 at 3.85 Å) and 2 Sn at 3.40 Å", "Ni": "9 La (6 at 2.94 and 3 at 3.62 Å)", "Sn": "9 La (6 at 3.39 and 3 at 3.40 Å)"}, "lowest_mixture_of_other_formulas": [{"formula": "La5NiSn2", "space_group": "Pbam", "share_of_atoms": 0.889, "formation_energy_eV_per_atom": -0.645, "structure_is_by_analogy": true}, {"formula": "La", "share_of_atoms": 0.111}], "energy_above_that_mixture_meV_per_atom": 27}, "notes_on_the_results": {"notes": ["The relaxed crystal is itself among the listed phases, one from Alexandria.", "The magnetic order is undecided, since the lowest states are too close to rank with confidence. DFT often gives a metal weak moments that the real one lacks, so this one's may not be real."]}, "run_times": {"relaxation_and_ground_state": ["The learned potential PET-OMat, first guess at the structure, which DFT may not use (9 atoms): 8 s on 4 vCPUs (Intel Xeon).", "r²SCAN single point, 7 runs: from 17 s (9 atoms, 128 k-points, light settings) to 2.4 min (9 atoms, 396 k-points, spin-polarised) on 4 vCPUs, summing to 9.2 min.", "r²SCAN single point, 4 runs (spin-polarised, light settings): from 20 s (18 atoms, 4×4×4 k-mesh) to 43 s (18 atoms, 64 k-points) on 16 vCPUs, summing to 2.2 min.", "r²SCAN relaxation, 2 runs (9 atoms, 225 k-points, 6 steps): 8 s and 83 s (spin-polarised) on 16 vCPUs.", "r²SCAN single point with band energies (9 atoms, 396 k-points, bands at 98 k-points, spin-polarised): 92 s on 16 vCPUs (Intel Xeon).", "r²SCAN single point with density of states (9 atoms, 112 k-points, 896-point k-mesh for the density of states, spin-polarised): 39 s on 16 vCPUs (Intel Xeon).", "r²SCAN+SOC single point with density of states (9 atoms, 112 k-points, 896-point k-mesh for the density of states): 78 s on 16 vCPUs (AMD EPYC).", "Together these used 2.5 vCPU-hours."]}}